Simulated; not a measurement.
{"formula": "SrMgAu2Ga", "space_group": "I-4m2", "property": "relaxed structure and formation energy", "method": {"name": "r²SCAN", "program": "our DFT code", "known_error": "On alloys and other crystals with few anions or none in our tests, it missed measured formation enthalpies by 0.05 eV per atom and volumes by 1.5% on average. Its competing phases and elements may have used any of our builds. Put on one zero, their energies agreed within 0.13 meV per atom in nine of ten, but about one magnetic run in fifty ended in another state."}, "notes": ["A learned potential took the relaxation's first steps, and DFT finished it. No distortion of lower symmetry was looked for, except any that an order of spins or orbitals brings, so the crystal may be unstable against one.", "The values with spin–orbit coupling rest on a further run, with no atom moved. All the others leave it out. In our tests on six compounds, our DFT code and VASP differed by 0.01 eV per atom on average in the coupling's effect on the formation energy.", "The hull is built from a list of measured and predicted phases of these elements, in the same method. Most of those were relaxed by a learned potential and then loosely by DFT, which in a few left the potential's cell as it was.", "In our tests the cohesive energies of 22 transition metals missed by 0.4 eV per atom on average, and a compound carries its elements' errors in proportion.", "The states at the Fermi level are averaged over about 0.1 eV.", "The formation energy is relative to fcc Sr (ferromagnetic in r²SCAN, unlike the real metal; the moments lower that metal by about 8 meV per Sr atom), hcp Mg, fcc Au and α-Ga.", "Our list of phases has no other structure of this formula, so none was compared."], "values": {"formation_energy_eV_per_atom": -0.657, "energy_above_hull_meV_per_atom": 22, "cohesive_energy_eV_per_atom": 3.3, "band_gap_eV": 0.0, "states_at_fermi_level_per_eV_per_atom": 0.5, "unenhanced_sommerfeld_coefficient_mJ_per_K2_per_mol_of_atoms": 1.19, "density_g_per_cm3": 8.52, "volume_Å3_per_atom": 22.43, "magnetic_order": "none", "formation_energy_with_spin_orbit_eV_per_atom": -0.673, "band_gap_with_spin_orbit_eV": 0.0, "states_at_fermi_level_with_spin_orbit_per_eV_per_atom": 0.49, "dimensions_of_bonding": 3, "is_polar": false, "nearest_neighbours_Å": {"Au–Ga": 2.68, "Mg–Au": 2.68, "Sr–Au": 3.37}, "neighbours": {"Sr": "8 Au at 3.37 Å, 4 Mg at 3.69 Å and 4 Ga at 3.69 Å", "Mg": "4 Au at 2.68 Å, 4 Ga at 3.06 Å and 4 Sr at 3.69 Å [distorted cuboctahedron]", "Au": "2 Mg at 2.68 Å, 2 Ga at 2.68 Å, 1 Au at 2.81 Å and 4 Sr at 3.37 Å", "Ga": "4 Au at 2.68 Å, 4 Mg at 3.06 Å and 4 Sr at 3.69 Å [distorted cuboctahedron]"}, "lowest_mixture_of_other_formulas": [{"formula": "SrAuGa", "space_group": "Imm2", "share_of_atoms": 0.6, "formation_energy_eV_per_atom": -0.726, "structure_is_from": "OQMD"}, {"formula": "MgAu", "space_group": "Pm-3m", "share_of_atoms": 0.4, "formation_energy_eV_per_atom": -0.61, "structure_is_from": "the Materials Project"}], "energy_above_that_mixture_meV_per_atom": 22}, "structure": {"cell": {"a": 4.329, "c": 11.967}, "sites": [["Sr", "2a", 0, 0, 0], ["Mg", "2c", 0, 0.5, 0.25], ["Au", "4e", 0, 0, 0.3827], ["Ga", "2d", 0, 0.5, 0.75]], "relaxed_in": "r²SCAN", "before_relaxation": {"source": "a calculated one from the Alexandria database", "space_group": "I-4m2", "cell": {"a": 4.335, "c": 12.302}, "sites": [["Sr", "2a", 0, 0, 0], ["Mg", "2c", 0, 0.5, 0.25], ["Au", "4e", 0, 0, 0.3841], ["Ga", "2d", 0, 0.5, 0.75]]}}, "notes_on_the_results": {"notes": ["No lower state came from starting with parallel spins."]}, "run_times": {"relaxation_and_ground_state": ["The learned potential PET-MAD, first guess at the structure, which DFT may not use (5 atoms): 10 s on 4 vCPUs (AMD EPYC).", "Our DFT code, r²SCAN single point, 5 runs (5 atoms): from 7 s (75 k-points, spin-polarised) to 15 s (864 k-points) on 4 vCPUs (AMD EPYC), summing to 53 s.", "Our DFT code, r²SCAN relaxation (5 atoms, 400 k-points, 6 steps): 21 s on 4 vCPUs (AMD EPYC).", "Our DFT code, r²SCAN single point with band energies (5 atoms, 400 k-points, bands at 184 k-points): 26 s on 4 vCPUs (AMD EPYC).", "Our DFT code, r²SCAN single point with density of states (5 atoms, 243 k-points, 1,944-point k-mesh for the density of states): 21 s on 4 vCPUs (AMD EPYC).", "Our DFT code, r²SCAN+SOC single point with density of states (5 atoms, 243 k-points, 1,944-point k-mesh for the density of states): 18 s on 16 vCPUs (AMD EPYC).", "Together these used 14 vCPU-minutes."]}}